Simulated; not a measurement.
{"formula": "Ca3Au3Zn2", "space_group": "Cmcm", "property": "relaxed structure and formation energy", "method": {"name": "r²SCAN", "program": "our DFT code", "known_error": "On alloys and other crystals with few anions or none in our tests, it missed measured formation enthalpies by 0.05 eV per atom and volumes by 1.5% on average. Its competing phases and elements may have used any of our builds. Put on one zero, their energies agreed within 0.13 meV per atom in nine of ten, but about one magnetic run in fifty ended in another state."}, "notes": ["A learned potential took the relaxation's first steps, and DFT finished it. No distortion of lower symmetry was looked for, except any that an order of spins or orbitals brings, so the crystal may be unstable against one.", "The values with spin–orbit coupling rest on a further run, with no atom moved. All the others leave it out. In our tests on six compounds, our DFT code and VASP differed by 0.01 eV per atom on average in the coupling's effect on the formation energy.", "The hull is built from a list of measured and predicted phases of these elements, in the same method. Most of those were relaxed by a learned potential and then loosely by DFT, which in a few left the potential's cell as it was.", "In our tests the cohesive energies of 22 transition metals missed by 0.4 eV per atom on average, and a compound carries its elements' errors in proportion.", "The states at the Fermi level are averaged over about 0.1 eV.", "A label such as Ca1 counts that element's sites, in the structure's order.", "The formation energy is relative to fcc Ca, fcc Au and hcp Zn.", "Our list of phases has no other structure of this formula, so none was compared."], "values": {"formation_energy_eV_per_atom": -0.69, "energy_above_hull_meV_per_atom": 18, "cohesive_energy_eV_per_atom": 3.12, "band_gap_eV": 0.0, "states_at_fermi_level_per_eV_per_atom": 0.44, "unenhanced_sommerfeld_coefficient_mJ_per_K2_per_mol_of_atoms": 1.03, "density_g_per_cm3": 7.79, "volume_Å3_per_atom": 22.44, "magnetic_order": "none", "formation_energy_with_spin_orbit_eV_per_atom": -0.705, "band_gap_with_spin_orbit_eV": 0.0, "states_at_fermi_level_with_spin_orbit_per_eV_per_atom": 0.45, "dimensions_of_bonding": 3, "is_polar": false, "nearest_neighbours_Å": {"Au–Zn": 2.58, "Ca–Au": 3.1, "Ca–Zn": 3.11}, "neighbours": {"Ca1": "5 Au (2 at 3.10, 2 at 3.15 and 1 at 3.19 Å), 4 Zn at 3.32 Å and 6 Ca (2 at 3.78 and 4 at 3.86 Å)", "Ca2": "4 Zn (2 at 3.11, 1 at 3.26 and 1 at 3.36 Å), 7 Au at 3.16 to 3.39 Å and 4 Ca (1 at 3.65, 1 at 3.78 and 2 at 3.86 Å)", "Au1": "2 Zn at 2.64 Å (120° apart) and 7 Ca (2 at 3.15, 1 at 3.19 and 4 at 3.20 Å)", "Au2": "3 Zn (2 at 2.58 and 1 at 2.77 Å), 1 Au at 2.85 Å and 6 Ca at 3.10 to 3.39 Å", "Zn": "4 Au (2 at 2.58, 1 at 2.64 and 1 at 2.77 Å) and 6 Ca at 3.11 to 3.36 Å"}, "shortest_distances_of_other_pairs_Å": {"Zn–Zn": 3.71}, "lowest_mixture_of_other_formulas": [{"formula": "CaAuZn", "space_group": "Pnma", "share_of_atoms": 0.75, "formation_energy_eV_per_atom": -0.66, "structure_is_by_analogy": true}, {"formula": "CaAu", "space_group": "P2_1/m", "share_of_atoms": 0.25, "formation_energy_eV_per_atom": -0.853, "structure_is_by_analogy": true}], "energy_above_that_mixture_meV_per_atom": 18}, "structure": {"cell": {"a": 4.417, "b": 10.871, "c": 14.955}, "sites": [["Ca", "4c", 0, 0.1306, 0.25], ["Ca", "8f", 0, 0.4167, 0.1061], ["Au", "4c", 0, 0.8369, 0.25], ["Au", "8f", 0, 0.1172, 0.0431], ["Zn", "8f", 0, 0.2841, 0.5967]], "relaxed_in": "r²SCAN", "before_relaxation": {"source": "a calculated one from the Alexandria database", "space_group": "Cmcm", "cell": {"a": 4.529, "b": 10.911, "c": 14.954}, "sites": [["Ca", "4c", 0, 0.1322, 0.25], ["Ca", "8f", 0, 0.4161, 0.1056], ["Au", "4c", 0, 0.8407, 0.25], ["Au", "8f", 0, 0.1168, 0.0442], ["Zn", "8f", 0, 0.2849, 0.5962]]}}, "notes_on_the_results": {"notes": ["No lower state came from starting with parallel or opposed spins."]}, "run_times": {"relaxation_and_ground_state": ["The learned potential PET-MAD, first guess at the structure, which DFT may not use (16 atoms): 12 s on 4 vCPUs (Intel Xeon).", "Our DFT code, r²SCAN single point, 2 runs (16 atoms): 21 s (96 k-points, light settings) and 35 s (30 k-points, spin-polarised) on 4 vCPUs (AMD EPYC).", "Our DFT code, r²SCAN single point, 9 runs: from 14 s (16 atoms, 96 k-points, spin-polarised, light settings) to 43 s (32 atoms, 48 k-points, spin-polarised, light settings) on 16 vCPUs, summing to 3.4 min.", "Our DFT code, r²SCAN relaxation, 2 runs (16 atoms): 23 s (120 k-points, 7 steps) and 29 s (288 k-points, 4 steps) on 16 vCPUs (AMD EPYC).", "Our DFT code, r²SCAN single point with band energies (16 atoms, 180 k-points, bands at 150 k-points): 31 s on 16 vCPUs (Intel Xeon).", "Our DFT code, r²SCAN single point with density of states (16 atoms, 54 k-points, 432-point k-mesh for the density of states): 19 s on 16 vCPUs (AMD EPYC).", "Our DFT code, r²SCAN+SOC single point with density of states (16 atoms, 54 k-points, 432-point k-mesh for the density of states): 83 s on 16 vCPUs (Intel Xeon).", "Together these used 1.8 vCPU-hours."]}}